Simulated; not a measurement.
{"formula": "Nb3CSe3", "space_group": "P2_1/m", "property": "band gap", "method": {"name": "HSE06, without phonons or spin–orbit coupling", "program": "dft", "known_error": "In our tests HSE06 closed several narrow gaps, of up to 0.3 eV, and an optical one of 0.75 eV. A zero can also be false where the real crystal has a lower symmetry."}, "notes": ["The calculation keeps the crystal's symmetry, so it could miss a gap that needs orbitals or charges to order, or atoms to pair."], "values": {"band_gap_eV": 0.0}, "structure": {"cell": {"a": 7.32, "b": 3.41, "c": 10.114, "beta": 90.56}, "sites": [["Nb", "2e", 0.0862, 0.25, 0.3943], ["Nb", "2e", 0.1281, 0.25, 0.8269], ["Nb", "2e", 0.694, 0.25, 0.3727], ["C", "2e", 0.11, 0.25, 0.6096], ["Se", "2e", 0.1312, 0.25, 0.1255], ["Se", "2e", 0.6175, 0.25, 0.6261], ["Se", "2e", 0.6173, 0.25, 0.1249]], "relaxed_in": "r²SCAN", "starting_structure": "a calculated one from the Alexandria database"}, "ground_state": {"method": "r²SCAN", "program": "dft", "energy_above_hull_meV_per_atom": 34, "band_gap_eV": 0.0, "magnetic_order": "none"}, "run_times": {"this_property": ["HSE06 single point with band energies (14 atoms, 72 k-points, bands at 11 k-points): 39 s on 16 vCPUs (AMD EPYC).", "HSE06 single point (14 atoms, 72 k-points): 31 s on 16 vCPUs (AMD EPYC).", "Together these used 19 vCPU-minutes."]}}